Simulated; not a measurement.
{"formula": "NbFeOsAl", "space_group": "F-43m", "property": "band gap", "method": {"name": "HSE06, without phonons or spin–orbit coupling, but for the values that name the coupling", "program": "dft", "known_error": "In our tests on eight compounds of Cr, Fe, Co or Ni without moments, HSE06's gap was always wider than the measured one, by 0.5 to 2.3 eV, about as much as it lay above plain r²SCAN's."}, "notes": ["In our tests on eight semiconductors of Ru or Ir, HSE06's gaps were 0.3 eV wider than measured on average, and r²SCAN's were the nearer in six.", "The change that spin–orbit coupling makes to the gap is from HSE06 made self-consistent with it.", "The remaining notes are on the crystal's structure and ground state.", "r²SCAN puts the magnetic metals Cr, Fe and Co too low in energy beside many of their compounds, so one that has been made can seem unstable, most of all where that element is among its competing phases."], "structure": {"cell": {"a": 6.063}, "sites": [["Nb", "4a", 0, 0, 0], ["Fe", "4c", 0.25, 0.25, 0.25], ["Os", "4d", 0.75, 0.75, 0.75], ["Al", "4b", 0.5, 0.5, 0.5]], "relaxed_in": "r²SCAN", "starting_structure": "a calculated one from the Open Quantum Materials Database"}, "values": {"band_gap_eV": 0.9, "gap_type": "indirect, but nearly direct", "valence_top_at": "Γ", "conduction_bottom_at": "X", "least_direct_gap_eV": 0.93, "least_direct_gap_at": "X", "band_gap_with_spin_orbit_eV": 0.85, "gap_type_with_spin_orbit": "direct, or nearly so", "least_direct_gap_with_spin_orbit_eV": 0.85}, "ground_state": {"method": "r²SCAN", "program": "dft", "energy_above_hull_meV_per_atom": 14, "band_gap_eV": 0.12, "band_gap_with_spin_orbit_eV": 0.12, "magnetic_order": "none"}, "notes_on_the_results": {"notes": ["The coupling changes the ground state's gap by at most a third, and on average narrows its direct gaps by under a third of the least one, so the bands are taken not to be inverted by it."]}, "run_times": {"this_property": ["HSE06 single point with band energies, 2 runs (4 atoms, 7×7×7 k-mesh): 16 s (bands at 3 k-points) and 19 s (bands at 1 k-point) on 16 vCPUs (Intel Xeon).", "HSE06+SOC single point with band energies, 2 runs (4 atoms, 7×7×7 k-mesh): 1.8 min (bands at 2 k-points) and 3.0 min (bands at 3 k-points) on 16 vCPUs (Intel Xeon).", "Together these used 86 vCPU-minutes."]}}